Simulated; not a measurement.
{"formula": "La2InAl2", "space_group": "P4/mbm", "property": "optical response and colour of a metal", "method": {"name": "r²SCAN", "program": "dft", "known_error": "In our tests on 21 metals, its reflectance near 633 nm missed the measured one by 4 percentage points in the median, but by 19 to 28 in copper, TiN and AuAl₂, and in an earlier test by 38 in VN."}, "notes": ["The spectrum is that of independent particles, without local fields or spin–orbit coupling. The free electrons' damping isn't calculated, but taken as 0.1 eV. The transitions between bands are smeared by 0.1 eV, and their lifetimes, which would smooth peaks and dips, are left out.", "A reflectance is a flat surface's at normal incidence, and the colour is that of its mirror reflection in daylight. They and ε are means over polarisations. The film is free-standing and has that mean ε, and the sunlight is AM1.5G. The sphere is far smaller than the wavelength, and a value for a range is a mean over photon energy.", "r²SCAN misplaces the f levels of La, so the transitions from or to them are unreliable.", "The lowest plasmon is taken as the first energy at which ε₁ rises through zero with an ε₂ under 2, or under 5 if that zero is sharp. The strongest peak of energy loss can lie far higher. Over 8 eV ε₁ often grazes zero, so the plasmon can be many eV wide, and another zero could have counted. Its energy hasn't been tested against measurement."], "structure": {"cell": {"a": 7.466, "c": 4.902}, "sites": [["La", "4g", 0.1716, 0.6716, 0], ["In", "2b", 0, 0, 0.5], ["Al", "4h", 0.3737, 0.8737, 0.5]], "relaxed_in": "r²SCAN", "starting_structure": "a calculated one from the Alexandria database"}, "values": {"unscreened_plasma_energy_of_free_electrons_eV": 2.67, "least_unscreened_plasma_energy_over_polarisations_eV": 2.55, "polarisation_of_plasmon_and_onset": "none, as they are those of the mean ε", "lowest_plasmon_eV": 12.11, "interband_onset_eV": null, "reflectance_percent": {"450 nm": 58, "550 nm": 59, "633 nm": 61, "650 nm": 61}, "permittivity_at_633_nm": {"ε1": -5.5, "ε2": 27}, "interband_ε2": {"0.5 eV": 35, "0.75 eV": 34, "1 eV": 44, "1.25 eV": 39, "1.5 eV": 30, "2 eV": 26, "3 eV": 11, "5 eV": 7.8}, "plasmonic_quality_−ε1/ε2_at_633_nm": 0.21, "colour_CIELAB": {"L*": 82, "a*": 2, "b*": 2, "C*": 3}, "sunlight_absorbed_by_an_opaque_piece_percent": 41, "daylight_through_a_10_nm_film_percent": 22, "width_of_hyperbolic_range_eV": 0.0, "absorption_of_a_small_sphere_in_water_um2_per_um3": {"400 to 700 nm": 15, "700 to 1350 nm": 4.1}, "mean_interband_ε2_from_800_to_2500_nm": 37}, "ground_state": {"method": "r²SCAN", "program": "dft", "energy_above_hull_meV_per_atom": 79, "magnetic_order": "none"}, "notes_on_the_results": {"notes": ["The free electrons' plasma energy is 2.67 eV (2.7 across c and 2.5 along c). The mean ε₁ first rises through zero at 0.47 eV, but with an ε₂ of 43 that is too damped to count as a plasmon. The lowest zero that is sharp, or has little loss, is the plasmon at 12.11 eV.", "Up to 8 eV, the mean ε₂ of the transitions between bands has a local peak of 44 at 1.0 eV. It is already over 1 at 0.3 eV, the lowest energy that is looked at, so no onset is given. A clear window, in which it stays under 1 just above the plasmon, is looked for only where the plasmon lies under 5 eV.", "At 633 nm, by axis, ε is −7.6 + 31i across c and −1.3 + 18i along c. Depending on the polarisation, it reflects 65% across c and 53% along c, a contrast of 12 points.", "The absorption of a small sphere of it in water has no strong, clear peak between 0.5 and 5 eV, but rises to 74 μm² per μm³ by 5 eV. The sphere's plasmon needs ε₁ near −3.5 and a small ε₂.", "From 3.36 eV to 4.62 eV, ε₁ is negative for one polarisation and positive for another, and that is the widest of several such stretches. But to count as hyperbolic it has to be larger in size than ε₂ in both, and no such range is 0.05 eV wide. Within that stretch it comes nearest at 3.96 eV, where ε is −2.3 + 8.9i across c and 1.3 + 9.4i along c."]}, "run_times": {"this_property": ["r²SCAN single point with independent-particle optics (10 atoms, 216 k-points, 165 bands, k·p interpolation between the k-points): 91 s on 4 vCPUs (AMD EPYC)."]}}